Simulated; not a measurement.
{"formula": "LaSn", "space_group": "Cmcm", "property": "pair of antisites", "of": {"defect": "La and Sn on each other's sites", "charge": 0}, "method": {"name": "r²SCAN supercell, relaxed in a fixed cell", "program": "dft", "known_error": "It wasn't checked against measurement; in our tests larger cells changed it by up to 0.52 eV, and may change it by more where the two atoms aren't neighbours or leave their sites."}, "notes": ["Two nearby atoms of unlike elements, from among La and Sn, were exchanged in a supercell of 48 atoms that repeats every 12.0 Å, and all atoms were relaxed in the fixed cell.", "The values leave out spin–orbit coupling."], "values": {"energy_to_exchange_two_nearby_atoms_eV": 3.47}, "structure": {"cell": {"a": 4.839, "b": 12.006, "c": 4.446}, "sites": [["La", "4c", 0, 0.1361, 0.25], ["Sn", "4c", 0, 0.4136, 0.25]], "relaxed_in": "r²SCAN", "starting_structure": "a calculated one from the Materials Project"}, "ground_state": {"method": "r²SCAN", "program": "dft", "energy_above_hull_meV_per_atom": 0, "magnetic_order": "none"}, "notes_on_the_results": {"notes": ["The cheapest pair that stays exchanged is La–Sn (3.34 Å), whose exchange takes 3.47 eV.", "The mean distance to the atoms that were nearest to each site goes from 3.41 to 3.54 Å with Sn on La's site (6 Sn and 1 La, which end at 2.90 to 4.45 Å) and from 3.25 to 3.54 Å with La on Sn's site (3 Sn and 4 La, which end at 3.18 to 4.36 Å). Those atoms are each site's nearest before the swap, and needn't be so afterwards. The distances that shorten by 0.4 Å or more, to under 3.6 Å, are 1 La–Sn from 4.27 to 3.35 Å, 1 La–Sn from 4.45 to 3.49 Å, 1 La–Sn from 4.27 to 3.55 Å and 1 Sn–Sn from 3.34 to 2.90 Å. In all, 1 Sn and 1 La move by 1.2 Å.", "A learned potential (PET-OMat) gave DFT its first guesses, and found no other low minimum by pushing the atoms around this pair, leaving aside any in which it goes back. Also relaxed: La–Sn (3.33 Å) from a pushed guess, 0.30 eV higher; La–Sn (3.33 Å) from its first guess, 0.52 eV higher. Part of that comparison is only on the relaxation's coarser k-points. La–Sn (3.60 Å) doesn't count, since on relaxing one of the two atoms goes back to its own site."]}, "run_times": {"this_property": ["The learned potential PET-OMat, relaxations of a supercell with an antisite pair, 2 runs (48 atoms): 34 s (1 defect position) and 37 s (2 defect positions) on 16 vCPUs (AMD EPYC).", "r²SCAN relaxation in a fixed cell, 4 runs (48 atoms, 16 k-points): from 55 s (5 steps) to 3.9 min (13 steps) on 16 vCPUs (Intel Xeon), summing to 10 min.", "r²SCAN single point, 2 runs (4 atoms): 10 s (192 k-points) and 27 s (1,152 k-points) on 4 vCPUs (Intel Xeon).", "r²SCAN single point (48 atoms, 96 k-points): 3.0 min on 16 vCPUs (Intel Xeon).", "r²SCAN relaxation in a fixed cell, 2 runs (48 atoms, 16 k-points): 94 s (4 steps) and 6.3 min (7 steps) on 16 vCPUs (Intel Xeon).", "r²SCAN single point (48 atoms, 96 k-points): 11 min on 16 vCPUs (Intel Xeon).", "Together these used 8.8 vCPU-hours.", "Its runs, timed or not, include those on the perfect crystal."]}}